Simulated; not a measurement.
{"formula": "GaV4Se8", "space_group": "F-43m", "property": "relaxed structure and ground state", "method": {"name": "revPBE", "program": "dft", "in_general": "The crystal is relaxed with density functional theory in a plane-wave PAW code, using revPBE, a GGA functional, with spin. DFT starts from a learned potential's guess (PET-MAD or PET-OMat) where that lies near the starting structure, and from the starting structure too where the guess goes far. A few collinear magnetic orders are tried wherever a moment survives, and the relaxation keeps the starting symmetry unless such an order lowers it. All this is at 0 K, for perfectly ordered crystals, without zero-point energy, spin–orbit coupling, a Hubbard U or long-range dispersion forces.", "caveats": ["The ground state's runs didn't search the filling of the open d or f shell, so a state of lower energy, perhaps with a gap, may have been missed."]}, "values": {"volume_Å3_per_atom": 21.2, "density_g_per_cm3": 5.45, "formation_energy_eV_per_atom": -0.686, "band_gap_eV": 0.0, "magnetic_order": "ferromagnetic", "net_spin_moment_μB_per_formula_unit": 5.0, "largest_atomic_spin_moment_μB": 1.2}, "structure": {"cell": {"a": 10.33}, "sites": [["Ga", "4a", 0, 0, 0], ["V", "16e", 0.3964, 0.3964, 0.3964], ["Se", "16e", 0.1377, 0.1377, 0.1377], ["Se", "16e", 0.6302, 0.6302, 0.6302]], "relaxed_in": "revPBE", "starting_structure": "a measured one from the Crystallography Open Database", "before_relaxation": {"space_group": "F-43m", "cell": {"a": 10.135}, "sites": [["Ga", "4a", 0, 0, 0], ["V", "16e", 0.3966, 0.3966, 0.3966], ["Se", "16e", 0.1363, 0.1363, 0.1363], ["Se", "16e", 0.6322, 0.6322, 0.6322]]}}, "measured": ["Measured at an unlisted temperature: a = 10.135 Å (Haeuseler et al., International Journal of Inorganic Materials 3, 409, 2001; COD 1526225). The relaxed volume is 5.9% larger. In the measured cell, the relaxed fractional coordinates put every atom within 0.04 Å of its measured place."], "notes_on_the_results": {"notes": ["Relaxed GaV₄Se₈: space group F-43m, 13 atoms in the primitive cell, 21.20 Å³ per atom, 5.45 g/cm³", "Neighbours: Ga has 4 Se at 2.46 Å [GaSe₄ tetrahedron]. V has 6 Se (3 at 2.45 and 3 at 2.72 Å) and 3 V at 3.03 Å [VSe₆ octahedron, uneven bonds, angles 74 to 102°]. Se1 has 1 Ga at 2.46 Å and 3 V at 2.72 Å. Se2 has 3 V at 2.45 Å.", "Formation energy: −0.686 eV per atom, from α-Ga (space group Cmce), bcc V (space group Im-3m) and trigonal Se (space group P3_121).", "Magnetism: ferromagnetic, with a net moment of 5.00 μB per formula unit (μ₀M = 0.211 T). The moments within atomic spheres, whose radii are about 0.4 of each atom's shortest bond and so grow with it, are V 1.20, Se1 −0.06, Se2 −0.08 μB.", "This is the lowest state found from six collinear starts. On the structure relaxed from parallel spins, rougher runs with fewer k-points give the states these energies in meV per V, by the share of V–V pairs that are opposed: parallel, 0; none at 3.03 Å, 2/3 at 4.28 Å and 2/3 at 6.36 Å, +11.9; 2/3 at 3.03 Å, none at 4.28 Å and 2/3 at 6.36 Å, +75; 2/3 at 3.03 Å, 2/3 at 4.28 Å and 2/3 at 6.36 Å (0.7 to 1.1 μB on V), +76. With the full k-points, and relaxed only where that promised a gain, the best other state lies 11.6 meV per V higher. The list leaves out further states, from +81 up.", "The V ions lie on a symmetry axis with their d level partly filled, and no run started from a Jahn–Teller distortion that alternates from ion to ion. So revPBE could have missed a gap that needs such a distortion, or an order of the orbitals or charges.", "Band gap (revPBE): none, as the valence and conduction bands overlap, by at least 0.05 eV. The density of states at the Fermi level, averaged over about 0.1 eV, is 0.12 per eV per atom. Its spin polarisation is 100%, in favour of the minority spin. It is a half-metal: the majority spin has a gap of 0.78 eV, with the Fermi level 0.42 eV above the gap's lower edge."]}, "run_times": {"this_calculation": ["revPBE single point, 8 runs: from 9 s (13 atoms, 5×5×5 k-mesh, light settings) to 41 s (26 atoms, 64 k-points, spin-polarised, light settings) on 4 vCPUs (AMD EPYC), summing to 2.9 min.", "revPBE single point, 2 runs (26 atoms, spin-polarised): 12 s (64 k-points, light settings) and 44 s (216 k-points) on 16 vCPUs (AMD EPYC).", "revPBE relaxation (13 atoms, 6×6×6 k-mesh, spin-polarised, 6 steps): 11 s on 16 vCPUs (AMD EPYC).", "revPBE single point (13 atoms, 5×5×5 k-mesh, spin-polarised, light settings): 47 s on 4 vCPUs (AMD EPYC).", "revPBE single point (13 atoms, 5×5×5 k-mesh, spin-polarised, light settings): 99 s on 16 vCPUs (AMD EPYC).", "revPBE single point with band energies, 2 runs (13 atoms, 432 k-points, spin-polarised): 30 s (bands at 47 k-points) and 52 s (bands at 108 k-points) on 16 vCPUs.", "revPBE single point with band energies, 3 runs (13 atoms, 432 k-points, spin-polarised): from 27 s (bands at 3 k-points) to 40 s (bands at 13 k-points) on 4 vCPUs (AMD EPYC), summing to 1.7 min.", "Together these used 87 vCPU-minutes."]}}